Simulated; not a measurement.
{"title": "Selective deposition: HfCl₄ [hafnium tetrachloride] on a layer of the inhibitor CF₃COOH [trifluoroacetic acid] on bare W(110)", "layer": {"each_molecule_binds_by": "CF₃COOH → C₂OF₃* + O* + ½ H₂", "molecules_in_the_full_cell": 5, "molecules_per_nm2": 3.4, "note": "The layer is taken as given here, whether or not it would form and last at a process's temperature."}, "notation": "A star marks what is bound to the surface, and an inhibitor's group is written as its formula in square brackets.", "series": [{"series": "Selective deposition: HfCl₄ [hafnium tetrachloride] on a layer of CF₃COOH [trifluoroacetic acid] on each surface", "what_changes": "the surface"}, {"series": "Selective deposition: each precursor on a layer of CF₃COOH [trifluoroacetic acid] on bare W(110)", "what_changes": "the precursor"}, {"series": "Selective deposition: HfCl₄ [hafnium tetrachloride] on a layer of each inhibitor on bare W(110)", "what_changes": "the inhibitor"}], "method": {"slab": "The slab was cut from the bulk crystal, with 4 atomic layers. The lowest 2 are held at the bulk's places. Its pattern was then repeated in a wider cell. Learned potentials proposed the layer's packing. For this record DFT relaxed all but the 42 held atoms of the slab's 119 (W₈₄C₁₀O₁₀F₁₅), in a periodic cell of 12.94 by 12.94 Å at 118° (1.48 nm²) that is 25 Å high. Those atoms and that height are the full layer's.", "dft": "Plane-wave PAW DFT, with a cutoff of 570 eV (around which the plane waves fade out), a 2×2 mesh of k-points shifted from Γ by 0.5 and 0.5 of a step, Gaussian smearing of 0.2 eV and a dipole correction. Each gas is one molecule in a box, at the same cutoff. Structures were converged on r²SCAN+rVV10's own forces, to 0.05 eV/Å, or at worst 0.1, unless a doubt says otherwise, by our optimiser, in which a learned potential only chooses the next point. Each energy is then a single point with a search for lower electronic states, magnetic ones included. The values in optB88-vdW and rev-vdW-DF2 are such single points on r²SCAN+rVV10's structures, and not those methods' own minima or saddles.", "search": "The structures were proposed by the potential PET-MAD (PET-MAD-S 1.6, learned from r²SCAN without spin), with D3(BJ) added. For binding, the whole precursor was dropped on the layer from up to 32 starts, and the lowest were briefly annealed with the layer. A reaction's own start counts as bound too, unless the potential's way in to it has a hump that would hinder it. A lower start behind such a hump is noted, or listed as a reaction if it binds by over 1.8 eV. Each search's energies count from the lowest, in DFT, of a few forms of the layer alone, among them any lower one that it had itself made. These reactions were searched, unless a note says otherwise: the sort that is fastest on the clean face and up to two others, at the roomiest places that the layer leaves, and the likeliest of a few sorts of attack on the inhibitor. For each, the precursor was lowered into the layer from up to 32 starts, held with its bonds half made, and annealed. The lowest structures were climbed to saddles, or scanned along those bonds. Where the top was low, the precursor was also drawn back out by stages, to look for a higher point on its way in. DFT then converged the best path's top and its products, but didn't follow the path between them. A saddle has a negative curvature in DFT along the reacting bonds, and may have soft unstable motions besides. Where none was reached, the top is a structure that springs held, without the springs' energy, which can lie above or below the true saddle. Where the way in has a top too, the values are for the one whose free energy at 500 K is estimated to be higher, and each rate takes whichever is higher by its own method and temperature. A second learned potential also annealed some of the best structures, and its structure is used where DFT found that clearly lower. A lower pose or path, or another reaction altogether, may exist.", "states": "All of these are r²SCAN+rVV10's, unless a key names another method. An atom's number is its place in the cell, and a bonded neighbour is any atom within about 1.3 times the sum of the covalent radii, which at a saddle can be a mere contact. Energies count from the surface before the step, with any arriving gas far away. The dipole is the whole cell's, and is positive where its positive end is on top. The room above a site is the mean distance to the inhibitors' nearest heavy atom from points 1.5, 3 and 4.5 Å above it, each counted up to 6 Å. Positions are those of the precursor and the atoms that hold it, with the vacuum along +z.", "rates": "Rates are by transition-state theory, from each named method's energies on r²SCAN+rVV10's structures, with a value for each temperature. The spread is the range of the methods' logarithms. rev-vdW-DF2 and optB88-vdW are close kin, so their agreement shows little. Gases are ideal, with their translation, rigid rotation, symmetry number and spin. Vibrations from the clean face are r²SCAN+rVV10's harmonic ones for the same sort of state without the inhibitor, so they leave out any entropy that crowding takes. Estimated vibrations come from a rule of ours, which turns a gas's rigid motions into soft vibrations and is fitted to calculated ones, so their prefactors are only typical ones. On 919 calculated states, most of them outside that fit, it misses the free energy's thermal part by 12% on average (about 13-fold in a rate at 280 °C), and by far more with bulky ligands, so it's shifted to match a like calculated state where there is one. Every site is taken to cover 0.2 nm², to match the calculated one, to ignore its neighbours and to trap each molecule that strikes it while it's empty. Desorption follows from that by detailed balance. “At once” marks a constant over kT/h, about 10¹³ s⁻¹, where this theory fails and no spread is given. A reaction's rate is how fast an unreacted site is converted for good, if that were its only reaction. A product can fall back until its by-product leaves, or until a further step uses it up, which is assumed to take a second. Only the time that a site spends unreacted is counted, so a rate can exceed that step's. A reaction with no barrier, whose product lies below the bound molecule, is taken straight from the gas, with no wait as that molecule, so its rate is an upper limit. The rate includes the wait for a molecule, so it can't exceed the collisions, and methods that all reach that limit may still differ on the barrier. Tunnelling, other conformers and a weakly bound molecule's free gliding are left out, so the spread isn't the whole error. These are single steps on an ideal face, and not rates of growth."}, "known_errors": ["This method's transition states missed our check against measurements: r²SCAN+rVV10 put 18 of 19, mostly of small molecules on silicon and metals, lower against the gas than experiments do, and was off by 0.38 eV on average (76% of their mean size, or 3.7 decades in a rate at 250 °C), and rev-vdW-DF2 by 0.30 eV (59%). A second check judged r²SCAN+rVV10's mean errors by pass marks that we fixed beforehand. Its measurements are mostly of small molecules, and its desorptions mostly of weakly bound ones, near 200 K. The 55 free-energy barriers to desorption from metals were 22% off, mostly too high, which passes, but is no better than guessing one value for all (rev-vdW-DF2 was 30% off, mostly too low, and misses). Without Au and Ag r²SCAN+rVV10's error is 32%, which would miss. The 31 on bare oxides and graphite were 18% off, which passes (rev-vdW-DF2 was 29% off, and misses). The 20 prefactors of desorption were 1.5 decades off, mostly too high, which only just passes, but is no better than guessing one value for all. The 16 free-energy barriers to a first reaction on metals were 26% off, mostly too low, which misses (rev-vdW-DF2 was 26% off, mostly too low, and misses). The 14 free-energy barriers to a layer's decomposition on metals were 51% off, mostly too high, which misses, and is no better than guessing one value for all (rev-vdW-DF2 was 50% off, and misses). The worst was four times too high, in a perfect layer that left its fragments no free site, and 3 more layers gave no value. The 10 chances that a precursor reacts at a collision were 4.2 decades off, too high in 8, which misses, and is no better than guessing one value for all (rev-vdW-DF2 was 4.0 decades off, too high in 8, and misses). About half of those references are our estimates from the dose that saturates a face, whereas the calculation is for its best site. The 12 chances that H₂ or CH₄ reacts at a collision with a metal were 1.6 decades off, too high in 12, which passes (rev-vdW-DF2 was 1.0 decades off, too high in 10, and passes). The 43 full layers' densities were 27% off, which misses. On metals the outcome was right for 42 of 43 molecules that react on heating, and 18 of 27 that leave whole, which misses. Another 5 of its slowest cases hadn't ended. No rate was checked for a precursor of Mo, Ru or Hf, on a native oxide, or for any precursor on a layer.", "The layer is one packing in a small periodic cell, on an ideal slab, and a missing molecule repeats in every cell. A real layer has a range of gaps, and boundaries and dirt, and can spread aside to make room. A co-reactant can also change it, as by hydrolysing a silane's remaining ligands. So these numbers don't say whether a real film grows. No barrier in a layer has been checked against a measurement.", "Forty cases on layers were searched again, from another seed and with twice the effort. In r²SCAN+rVV10, 76 bound states moved by 0.06 eV on average (5% of the binding), and three were lower by 0.2 to 0.9 eV. 126 reactions' tops moved by 0.15 eV (13% of their mean distance from the gas's level): 12 were lower by 0.2 to 1.3 eV, and 14 higher by 0.2 to 1.0. So the fastest rate at 250 °C moved over a hundredfold on 17 of 75 faces. Both searches share their potentials and their rules for sites, and can miss the same path.", "Outside the rates, energies are electronic ones, extrapolated to no smearing, with no zero-point, thermal or entropy terms and no spin–orbit coupling. They hold for this slab and coverage, and the slab's size wasn't varied for this case.", "These are calculated steps on ideal slabs, and no forecast of whether or where a film grows, even where the methods agree. A rule that we built on such steps called 22 of 50 published cases of selective deposition rightly (44%), where always saying “no selectivity” gets 25."], "on_the_full_layer": {"the_layer_alone": {"room_above_the_roomiest_site_Å": 2.4, "work_function_eV": 5.98, "dipole_e_Å": -0.77}, "binding": {"value": {"quantity": "adsorption energy of the whole precursor, which is negative where it binds", "eV": {"r²SCAN+rVV10": -1.26, "optB88-vdW": -1.15, "rev-vdW-DF2": -0.92}, "agreement": "The slab's 3 methods with dispersion agree on the sign, and span 0.34 eV, or 27% of r²SCAN+rVV10's value."}, "held_by": "bonding of its Hf to an inhibitor's O, bonding of its Cl to the face's W and bonding of its Hf to an inhibitor's F", "shortest_distances_Å": {"its Cl to the face's W": 2.59, "its Hf to an inhibitor's O": 2.16}, "height_of_its_Hf_above_the_undisturbed_layer's_highest_heavy_atom_Å": -0.3, "bader_charge_of_the_bound_molecule_e": 0.16}, "reactions": [{"sort": "scission of its Hf–Cl bond", "equation": "HfCl₄ → HfCl₃* + Cl*"}, {"sort": "the reaction of a pose as DFT relaxed it", "equation": "HfCl₄ → its products* (Hf–Cl parted)", "outcome": "A pose that the learned potential had reached from the gas, with springs keeping the precursor whole, reacted as DFT relaxed it. No barrier before that pose was searched for.", "values": [{"quantity": "reaction energy with all the products on the surface, from the layer and the gas apart", "eV": {"r²SCAN+rVV10": -1.86, "optB88-vdW": -1.54, "rev-vdW-DF2": -1.34}, "agreement": "The slab's 3 methods with dispersion agree on the sign, and span 0.52 eV, or 28% of r²SCAN+rVV10's value."}], "states": [{"state": "the products on the surface", "energy_eV": -1.86, "height_of_its_Hf_above_the_undisturbed_layer's_highest_heavy_atom_Å": -0.8, "bonded_neighbours_Å": {"Hf120": "O112 2.22, O98 2.30, O119 2.40, Cl123 2.31, Cl122 2.31, Cl124 2.33, W72 3.41, W71 3.44, W67 3.50"}, "bader_charges_e": {"Hf120": 2.52}, "work_function_eV": 6.18, "dipole_e_Å": -0.92}]}], "not_searched": ["No further reaction was searched, since in the learned potential the precursor reacts freely with the face itself."], "rates": {"celsius": [150, 250, 350], "gas_pressure_Pa": 10, "log10_collisions_with_a_site_per_second": [4.2, 4.1, 4.1], "the_whole_molecule": {"vibrations": "estimated", "entropy_of_adsorption_J_per_mol_K_at_250_C_and_1_bar": -200, "desorption": {"log10_prefactor_per_second_at_250_C": 18.3, "arrhenius_activation_energy_eV_at_250_C": {"r²SCAN+rVV10": 1.2, "rev-vdW-DF2": 0.86, "optB88-vdW": 1.09}, "log10_rate_constant_per_second": {"r²SCAN+rVV10": [4.0, 6.7, 8.6], "rev-vdW-DF2": [8.1, 10.1, 11.4], "optB88-vdW": [5.4, 7.8, 9.5], "spread": [4.1, 3.4, 2.8]}}, "log10_share_of_sites_taken_if_it_did_not_react": {"r²SCAN+rVV10": [-0.2, -2.6, -4.5], "rev-vdW-DF2": [-3.9, -5.9, -7.3], "optB88-vdW": [-1.2, -3.7, -5.4], "spread": [3.7, 3.3, 2.8]}}, "reactions": [{"equation": "HfCl₄ → HfCl₃* + Cl*"}, {"equation": "HfCl₄ → its products* (Hf–Cl parted)", "note": "No barrier was found on the path to its product. By r²SCAN+rVV10 at 250 °C its product mostly falls back, so its rate rests on the assumed further step, and would be higher if that is quicker.", "vibrations": "estimated", "log10_rate_per_site_per_second_if_it_were_the_only_reaction": {"r²SCAN+rVV10": [4.2, 3.1, 0.5], "rev-vdW-DF2": [1.1, -1.8, -3.7], "optB88-vdW": [3.4, 0.1, -2.1], "spread": [3.1, 4.9, 4.2]}}]}}, "on_the_layer_with_one_molecule_missing": {"the_layer_alone": {"room_above_the_roomiest_site_Å": 2.6, "work_function_eV": 5.65, "dipole_e_Å": -0.5}, "binding": {"value": {"quantity": "adsorption energy of the whole precursor, which is negative where it binds", "eV": {"r²SCAN+rVV10": -1.57, "optB88-vdW": -1.23, "rev-vdW-DF2": -1.14}, "agreement": "The slab's 3 methods with dispersion agree on the sign, and span 0.43 eV, or 27% of r²SCAN+rVV10's value."}, "held_by": "bonding of its Hf to an inhibitor's O, bonding of its Cl to the face's W and bonding of its Hf to the face's W", "shortest_distances_Å": {"its Hf to an inhibitor's O": 2.27, "its Cl to the face's W": 2.59}, "height_of_its_Hf_above_the_undisturbed_layer's_highest_heavy_atom_Å": -1.1, "bader_charge_of_the_bound_molecule_e": -0.03}, "reactions": [{"sort": "scission of its Hf–Cl bond", "equation": "HfCl₄ → HfCl₃* + Cl*", "outcome": "DFT converged a saddle. On the way in between the inhibitors, the potential found no hump that lay above both its own top of the reaction and a level 1.1 eV under the gas. That top lies below the bound precursor, so no barrier from there was found.", "doubts": ["Some of these results are doubtful; see the notes after them."], "values": [{"quantity": "energy of the saddle, from the layer and the gas apart", "eV": {"r²SCAN+rVV10": -1.83, "optB88-vdW": -1.55, "rev-vdW-DF2": -1.48}, "agreement": "The slab's 3 methods with dispersion agree on the sign, and span 0.35 eV, or 19% of r²SCAN+rVV10's value."}, {"quantity": "that top less the same reaction's on the clean face, each from its own reactants apart, in its own cell and at its own best site, which needn't be the same one", "eV": {"r²SCAN+rVV10": 1.19, "optB88-vdW": 0.9, "rev-vdW-DF2": 1.14}, "agreement": "The slab's 3 methods with dispersion agree on the sign, and span 0.29 eV, or 24% of r²SCAN+rVV10's value."}, {"quantity": "reaction energy with all the products on the surface, from the layer and the gas apart", "eV": {"r²SCAN+rVV10": -2.15, "optB88-vdW": -1.85, "rev-vdW-DF2": -1.76}, "agreement": "The slab's 3 methods with dispersion agree on the sign, and span 0.39 eV, or 18% of r²SCAN+rVV10's value."}], "states": [{"state": "the reaction's top", "energy_eV": -1.83, "lengths_Å": {"Hf113–Cl114": 2.75, "Hf113–W75": 3.14, "Cl114–W76": 2.98}, "height_of_its_Hf_above_the_undisturbed_layer's_highest_heavy_atom_Å": -1.1, "bonded_neighbours_Å": {"W75": "O98 2.19, Cl114 2.52, 10 W at 2.66 to 3.18, Hf113 3.14", "W76": "C107 2.14, 10 W at 2.59 to 3.23, Cl114 2.98", "Hf113": "O105 2.09, O98 2.12, Cl116 2.32, Cl115 2.36, Cl117 2.75, Cl114 2.75, W75 3.14, W71 3.18, W70 3.33", "Cl114": "W75 2.52, W80 2.68, W76 2.98, Hf113 2.75"}, "bader_charges_e": {"W75": 0.25, "W76": 0.33, "Hf113": 2.43, "Cl114": -0.59}, "work_function_eV": 5.87, "dipole_e_Å": -0.68}, {"state": "the products on the surface", "energy_eV": -2.15, "lengths_Å": {"Hf113–Cl114": 3.43, "Hf113–W75": 3.3, "Cl114–W76": 2.54}, "height_of_its_Hf_above_the_undisturbed_layer's_highest_heavy_atom_Å": -1.0, "bonded_neighbours_Å": {"W75": "O98 2.22, Cl114 2.48, 10 W at 2.67 to 3.19, Hf113 3.30", "W76": "C107 2.16, Cl114 2.54, 10 W at 2.59 to 3.24", "Hf113": "O98 2.05, O105 2.15, Cl116 2.31, Cl115 2.34, Cl117 2.48, W71 3.17, W75 3.30, W70 3.43", "Cl114": "W75 2.48, W80 2.48, W76 2.54"}, "bader_charges_e": {"W75": 0.27, "W76": 0.42, "Hf113": 2.46, "Cl114": -0.56}, "work_function_eV": 5.71, "dipole_e_Å": -0.55}], "notes_on_the_results": {"doubts": ["Its saddle wasn't followed down to the reactants and the products."]}}, {"sort": "the reaction of a pose as DFT relaxed it", "equation": "HfCl₄ → its products* (Hf–Cl parted)", "outcome": "A pose that the learned potential had reached from the gas, with springs keeping the precursor whole, reacted as DFT relaxed it. No barrier before that pose was searched for.", "values": [{"quantity": "reaction energy with all the products on the surface, from the layer and the gas apart", "eV": {"r²SCAN+rVV10": -2.16, "optB88-vdW": -1.89, "rev-vdW-DF2": -1.78}, "agreement": "The slab's 3 methods with dispersion agree on the sign, and span 0.38 eV, or 18% of r²SCAN+rVV10's value."}], "states": [{"state": "the products on the surface", "energy_eV": -2.16, "height_of_its_Hf_above_the_undisturbed_layer's_highest_heavy_atom_Å": -1.0, "bonded_neighbours_Å": {"Hf113": "O105 2.05, O98 2.18, Cl117 2.31, Cl115 2.33, Cl116 2.46, W71 3.19, W75 3.30, W70 3.46"}, "bader_charges_e": {"Hf113": 2.46}, "work_function_eV": 5.81, "dipole_e_Å": -0.62}], "positions_Å": {"the products on the surface": "W70 4.59 7.63 12.73; W74 7.31 6.09 12.72; W75 4.52 10.43 12.74; W79 7.15 8.76 12.64; Hf113 3.29 9.20 15.53; Cl114 6.31 7.54 14.63; Cl115 4.28 7.93 17.22; Cl116 5.20 10.71 15.26; Cl117 1.49 10.00 16.74"}}], "not_searched": ["No further reaction was searched, since in the learned potential the precursor reacts freely with the face itself."], "rates": {"celsius": [150, 250, 350], "gas_pressure_Pa": 10, "log10_collisions_with_a_site_per_second": [4.2, 4.1, 4.1], "the_whole_molecule": {"vibrations": "estimated", "entropy_of_adsorption_J_per_mol_K_at_250_C_and_1_bar": -200, "desorption": {"log10_prefactor_per_second_at_250_C": 18.3, "arrhenius_activation_energy_eV_at_250_C": {"r²SCAN+rVV10": 1.51, "rev-vdW-DF2": 1.08, "optB88-vdW": 1.17}, "log10_rate_constant_per_second": {"r²SCAN+rVV10": [0.4, 3.8, 6.1], "rev-vdW-DF2": [5.4, 7.9, 9.6], "optB88-vdW": [4.3, 7.0, 8.8], "spread": [5.0, 4.1, 3.5]}}, "log10_share_of_sites_taken_if_it_did_not_react": {"r²SCAN+rVV10": [0.0, -0.2, -2.1], "rev-vdW-DF2": [-1.3, -3.8, -5.5], "optB88-vdW": [-0.4, -2.9, -4.7], "spread": [1.3, 3.6, 3.4]}}, "reactions": [{"equation": "HfCl₄ → HfCl₃* + Cl*", "note": "By r²SCAN+rVV10 at 350 °C its product mostly falls back, so its rate rests on the assumed further step, and would be higher if that is quicker, as when its parts move apart on the metal or one of them desorbs.", "vibrations": "from the clean face and estimated", "over_its_transition_state_from_the_bound_molecule": {"log10_rate_constant_per_second": {"r²SCAN+rVV10": ["at once", "at once", "at once"], "rev-vdW-DF2": ["at once", "at once", "at once"], "optB88-vdW": ["at once", "at once", "at once"]}}, "log10_rate_per_site_per_second_if_it_were_the_only_reaction": {"r²SCAN+rVV10": [4.2, 4.1, 2.8], "rev-vdW-DF2": [4.2, 2.2, -0.3], "optB88-vdW": [4.2, 3.1, 0.4], "spread": [0.0, 1.9, 3.1]}}, {"equation": "HfCl₄ → its products* (Hf–Cl parted)", "note": "No barrier was found on the path to its product. By r²SCAN+rVV10 at 350 °C its product mostly falls back, so its rate rests on the assumed further step, and would be higher if that is quicker.", "vibrations": "estimated", "log10_rate_of_first_reaching_its_product_per_site_per_second": {"r²SCAN+rVV10": [4.2, 4.1, 4.1], "rev-vdW-DF2": [4.2, 4.1, 4.1], "optB88-vdW": [4.2, 4.1, 4.1], "spread": [0.0, 0.0, 0.0]}, "log10_rate_per_site_per_second_if_it_were_the_only_reaction": {"r²SCAN+rVV10": [4.2, 4.1, 2.9], "rev-vdW-DF2": [4.2, 2.4, -0.2], "optB88-vdW": [4.2, 3.4, 0.7], "spread": [0.0, 1.7, 3.1]}}]}}, "run_times": ["annealing of the layer with the learned potential PET-MAD and D3(BJ), 2 runs (112 to 119 atoms): 520 to 561 s each on 16 vCPUs (AMD EPYC).", "search for the precursor's poses on the layer with the learned potential PET-MAD and D3(BJ), 2 runs (117 to 124 atoms): 428 to 612 s each on 16 vCPUs (AMD EPYC, Intel Xeon).", "search for the precursor's reaction in the layer with the learned potential PET-MAD and D3(BJ), 2 runs (117 to 124 atoms): 1,364 to 1,787 s each on 16 vCPUs (AMD EPYC).", "r²SCAN+rVV10 relaxation of a molecule in the DFT code, with the learned potential PET-MAD choosing the steps (5 atoms): 39 s on 8 vCPUs (AMD EPYC).", "r²SCAN+rVV10 single point of a molecule in the DFT code, with a search for lower electronic states (5 atoms): 42 s on 8 vCPUs (AMD EPYC).", "r²SCAN+rVV10 relaxation, with the learned potential PET-MAD choosing the steps, 20 runs (112 to 124 atoms): 161 to 1,358 s each on 16 vCPUs (AMD EPYC, Intel Xeon).", "anneals by molecular dynamics, and relaxations with a learned potential, and not DFT, 6 runs (117 to 124 atoms): 89 to 219 s each on one shared H100.", "r²SCAN+rVV10 single point, with a search for lower electronic states, 12 runs (112 to 124 atoms): 930 to 2,248 s each on 16 vCPUs (AMD EPYC, Intel Xeon).", "r²SCAN+rVV10 search for a saddle in the DFT code, with the learned potential PET-MAD choosing the steps, 4 runs (117 to 124 atoms): 473 to 4,952 s each on 16 vCPUs (AMD EPYC, Intel Xeon).", "rev-vdW-DF2 single point, with a search for lower electronic states, 12 runs (112 to 124 atoms): 516 to 2,794 s each on 16 vCPUs (AMD EPYC, Intel Xeon).", "optB88-vdW single point, with a search for lower electronic states, 12 runs (112 to 124 atoms): 491 to 2,770 s each on 16 vCPUs (AMD EPYC, Intel Xeon).", "rev-vdW-DF2 single point of a molecule in the DFT code, with a search for lower electronic states (5 atoms): 55 s on 8 vCPUs (Intel Xeon).", "optB88-vdW single point of a molecule in the DFT code, with a search for lower electronic states (5 atoms): 61 s on 8 vCPUs (Intel Xeon)."]}